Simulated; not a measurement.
{"material": "amorphous SiO₂/largely crystalline HfO₂ with an oxide layer of 50% Ca and 50% U", "family": "dipole layers between amorphous silica and largely crystalline hafnia", "design": {"dopant": "U", "codopant": "Ca", "share": 50}, "added_cations_1e14_per_cm2": {"Ca": 3.63, "U": 3.63}, "method": "Learned potentials made this structure. NEP89 quenched the two films, and PET-MAD relaxed them, and then, with every mass set to 25 u, melted the middle of the stack at 5000 K, held it at 3200 K for 4.5 ps, cooled it to 1400 K in 9 ps and then to 100 K, and relaxed it. r²SCAN at 500 eV (PAW, Γ point, dipole correction) then relaxed it for up to 12 steps, towards 0.12 eV/Å. Atoms tagged 0 stayed where the potentials put them, and those tagged 2 moved as one body. The undoped stacks' and crystalline oxides' values were calculated beforehand in the DFT code, with the same PAW files. A threshold shift is the vacuum step of a blank, which is the same stack with a layer of HfO₂, less this stack's.", "check_against_measurements": "This method missed its check: for six elements, differences between mean shifts were 0.32 V off, where 0.25 was allowed and predicting no change gives 0.44. That supports a large change's direction, and not its size. The other quantities are unchecked. No measured shift was compared for Ca. No measured shift was compared for U.", "limits": "There is no silicon channel, gate metal or fixed charge, and the layer was put at the interface by hand. The potentials have no explicit long-range electrostatics. PET-MAD's energies favour large dipoles more than r²SCAN's do, so it probably exaggerates differences between layers. The slab's free faces can set its gap. The melt's height is fixed by an assumed volume for each oxide, which the added thickness mostly repeats.", "note": "This is one small glass. Its step scatters from glass to glass by 0.6 to 1.2 V, depending on the layer, so only the mean of many is a prediction. A state's shares are as the DFT code divides it among the atoms, and another division would give other shares.", "zero_of_the_shifts": "The blank only adds HfO₂ to HfO₂, which should shift nothing, yet its vacuum step lies 0.26 ± 0.05 V from that of the stack with no layer, for an unknown cause. So the zero of these shifts is unsure by about that much, and those from the blank were mostly more negative than the measured ones.", "threshold_shift_of_all_cells_V": {"mean": -0.321, "standard_error": 0.074, "cells": 124, "mean_from_the_stack_with_no_layer": -0.041}, "r2SCAN": {"vacuum_step_hafnia_less_silica_eV": -1.906, "slab_gap_eV": 1.307, "highest_filled_state_shares": {"Si": 0.04, "O": 0.94, "Hf": 0.0, "U": 0.0, "Ca": 0.02}, "lowest_empty_state_shares": {"Si": 0.0, "O": 0.09, "Hf": 0.0, "U": 0.91, "Ca": 0.0}, "threshold_shift_V": 0.38, "largest_force_left_eV_per_angstrom": 0.077, "dopants": {"Ca": {"effective_coordination_number": 4.53, "oxygen_bond_angstrom": 2.314, "share_of_its_oxygens_on_Si": 0.44, "share_of_its_oxygens_on_Hf": 0.5}, "U": {"effective_coordination_number": 4.87, "oxygen_bond_angstrom": 2.048, "share_of_its_oxygens_on_Si": 0.14, "share_of_its_oxygens_on_Hf": 0.62}}, "Si_O_Si_bridges": 43, "oxygens_on_one_Si": 10, "O_O_bonds": 0}, "structure_from_the_learned_potentials": {"cell_angstrom": [10.5, 10.5, 30.0], "elements": "Si Si O O Si O Si O Si Si O O O O O O Si O O Si O O Si O O O O O Si O O O O Si O O Si Si O O Si O Si Si O O Si Si O O O O O O Si O O O O O O O Si O O Si O Si Si O O Si O O O Hf Hf O Hf Hf O Hf Hf O O O O O O Hf O O O O O O O O O Hf Hf O O O Hf Hf O O O Hf O O O O Hf O Hf O O Hf Hf O Hf Hf Hf Hf O O O O O Hf O Hf O O O O O Hf O O O Hf O O U O O O O O O U O U O O U O Ca O O Ca Ca O Ca O", "tags": "101011110001111000100001101100000001100111100011101010011100011000010001112212221112122122111221222121121112122221211122121121211122221121211122111111111111111111111111", "positions_angstrom": [[0.709, 3.87, 12.078], [3.743, 7.962, 6.381], [7.608, 8.577, 16.077], [6.683, 7.696, 8.276], [9.15, 6.195, 12.147], [1.174, 7.806, 9.716], [8.12, 10.122, 11.056], [2.728, 5.648, 9.455], [7.82, 4.75, 7.434], [2.595, 2.684, 7.71], [5.491, 1.182, 6.547], [7.846, 2.442, 17.17], [4.908, 5.264, 12.637], [2.971, 1.219, 15.05], [6.965, 9.911, 9.966], [7.615, 5.301, 8.952], [2.109, 6.927, 8.69], [10.08, 1.79, 8.547], [6.064, 6.721, 10.694], [6.416, 6.373, 9.16], [4.412, 10.348, 8.509], [3.906, 3.559, 8.03], [4.159, 0.345, 6.973], [7.55, 9.635, 12.52], [5.967, 7.582, 13.248], [9.396, 4.462, 7.27], [4.338, 2.764, 13.148], [4.794, 0.242, 11.1], [6.806, 7.455, 6.664], [1.114, 6.364, 7.558], [6.284, 1.548, 9.044], [2.072, 2.208, 9.147], [2.573, 7.153, 5.529], [4.028, 4.717, 9.15], [5.128, 5.672, 8.498], [0.306, 3.507, 10.531], [10.044, 8.008, 9.815], [6.64, 1.864, 7.478], [7.368, 5.939, 6.408], [2.299, 4.17, 12.278], [2.274, 3.685, 16.544], [10.274, 5.1, 12.536], [10.256, 1.108, 12.14], [9.496, 8.738, 6.736], [3.752, 9.564, 6.081], [1.523, 3.654, 7.037], [4.051, 2.41, 14.723], [0.612, 2.111, 9.744], [4.308, 3.938, 10.565], [0.493, 5.216, 5.341], [9.553, 6.181, 16.063], [6.892, 3.44, 7.201], [0.208, 2.51, 12.913], [9.544, 8.254, 8.297], [1.056, 6.641, 5.966], [9.427, 6.734, 10.628], [9.464, 9.277, 10.649], [0.732, 0.952, 10.861], [3.296, 7.754, 7.945], [2.926, 1.389, 6.82], [8.011, 1.134, 7.081], [9.931, 8.959, 18.634], [3.949, 4.039, 12.163], [10.473, 7.84, 5.784], [5.292, 7.533, 6.048], [9.605, 1.288, 7.053], [10.063, 10.273, 6.671], [5.516, 0.258, 9.706], [0.107, 3.94, 6.333], [7.954, 8.522, 6.194], [10.096, 2.412, 5.944], [6.127, 6.322, 12.307], [2.316, 5.082, 17.343], [8.423, 9.281, 21.089], [1.894, 4.073, 22.842], [8.614, 0.572, 24.224], [3.893, 0.696, 17.006], [4.613, 7.578, 22.649], [3.367, 0.574, 24.233], [6.028, 2.324, 23.123], [5.224, 1.75, 15.669], [1.488, 9.355, 18.717], [1.703, 2.196, 19.401], [9.865, 4.076, 22.638], [3.004, 0.26, 19.192], [9.864, 0.575, 22.642], [4.663, 2.328, 24.6], [5.198, 9.319, 20.831], [4.613, 0.578, 22.646], [0.781, 5.824, 23.124], [8.365, 4.282, 18.934], [5.304, 7.207, 18.768], [8.576, 2.388, 20.54], [9.862, 7.576, 22.639], [1.894, 7.576, 22.844], [5.704, 5.876, 21.007], [9.912, 2.327, 24.598], [7.472, 9.325, 24.648], [7.471, 5.82, 24.653], [5.74, 7.692, 16.845], [6.028, 9.324, 23.126], [0.428, 0.754, 18.863], [1.338, 7.572, 17.526], [2.221, 2.325, 24.659], [9.511, 7.534, 20.551], [7.156, 2.518, 18.972], [3.402, 3.761, 15.368], [2.222, 9.325, 24.658], [0.514, 9.322, 20.891], [3.366, 7.574, 24.235], [7.143, 0.574, 22.832], [4.613, 4.082, 22.648], [1.893, 0.574, 22.845], [8.416, 5.84, 20.896], [0.78, 2.324, 23.127], [5.861, 2.294, 20.987], [7.016, 5.84, 19.271], [0.736, 3.968, 19.093], [9.912, 9.321, 24.598], [8.617, 7.571, 24.225], [9.726, 4.212, 20.509], [7.47, 2.322, 24.647], [4.633, 0.721, 20.37], [4.348, 7.477, 20.486], [0.78, 9.324, 23.127], [1.648, 5.975, 18.967], [7.144, 4.074, 22.833], [0.537, 2.318, 21.056], [7.187, 6.224, 17.238], [5.384, 1.264, 18.555], [7.14, 7.572, 22.84], [3.366, 4.074, 24.234], [9.912, 5.822, 24.595], [8.616, 4.072, 24.223], [3.253, 5.498, 20.175], [4.136, 7.163, 15.955], [4.663, 5.825, 24.61], [10.317, 8.822, 15.544], [2.22, 5.825, 24.654], [4.558, 4.055, 20.571], [10.101, 6.328, 18.824], [7.972, 7.654, 19.12], [4.665, 9.327, 24.604], [6.026, 5.822, 23.131], [8.518, 0.357, 14.932], [7.646, 5.641, 12.393], [8.834, 9.175, 14.141], [1.575, 6.398, 14.702], [7.945, 0.48, 19.005], [2.799, 2.486, 17.614], [2.227, 9.911, 16.842], [5.775, 4.128, 19.01], [0.563, 5.901, 21.004], [2.177, 7.926, 15.491], [10.466, 10.455, 13.238], [9.341, 0.366, 20.405], [0.813, 3.147, 16.087], [2.921, 9.003, 14.108], [9.193, 7.522, 17.292], [8.748, 1.1, 11.472], [9.354, 4.004, 16.816], [2.549, 7.899, 19.701], [3.33, 2.436, 20.56], [4.889, 9.463, 12.826], [7.046, 0.462, 16.647], [9.341, 7.476, 13.187], [0.783, 1.012, 15.177], [5.144, 9.632, 16.887]]}, "structure_after_r2SCAN": {"cell_angstrom": [10.5, 10.5, 30.0], "elements": "Si Si O O Si O Si O Si Si O O O O O O Si O O Si O O Si O O O O O Si O O O O Si O O Si Si O O Si O Si Si O O Si Si O O O O O O Si O O O O O O O Si O O Si O Si Si O O Si O O O Hf Hf O Hf Hf O Hf Hf O O O O O O Hf O O O O O O O O O Hf Hf O O O Hf Hf O O O Hf O O O O Hf O Hf O O Hf Hf O Hf Hf Hf Hf O O O O O Hf O Hf O O O O O Hf O O O Hf O O U O O O O O O U O U O O U O Ca O O Ca Ca O Ca O", "tags": "101011110001111000100001101100000001100111100011101010011100011000010001112212221112122122111221222121121112122221211122121121211122221121211122111111111111111111111111", "positions_angstrom": [[0.712, 3.824, 12.061], [3.743, 7.962, 6.381], [7.557, 8.645, 15.876], [6.683, 7.696, 8.276], [9.156, 6.141, 12.106], [1.181, 7.81, 9.719], [8.103, 10.107, 10.983], [2.73, 5.649, 9.46], [7.82, 4.75, 7.434], [2.595, 2.684, 7.71], [5.491, 1.182, 6.547], [7.772, 2.465, 16.985], [4.895, 5.277, 12.617], [2.917, 1.258, 14.908], [6.964, 9.888, 9.89], [7.615, 5.301, 8.952], [2.109, 6.927, 8.69], [10.08, 1.79, 8.547], [6.084, 6.739, 10.705], [6.416, 6.373, 9.16], [4.412, 10.348, 8.509], [3.906, 3.559, 8.03], [4.159, 0.345, 6.973], [7.476, 9.64, 12.441], [6.053, 7.528, 13.292], [9.396, 4.462, 7.27], [4.37, 2.747, 13.031], [4.827, 0.249, 11.088], [6.806, 7.455, 6.664], [1.114, 6.364, 7.558], [6.284, 1.548, 9.044], [2.072, 2.208, 9.147], [2.573, 7.153, 5.529], [4.028, 4.717, 9.15], [5.128, 5.672, 8.498], [0.288, 3.469, 10.525], [10.048, 7.975, 9.803], [6.64, 1.864, 7.478], [7.368, 5.939, 6.408], [2.297, 4.139, 12.245], [2.217, 3.747, 16.338], [10.264, 5.039, 12.529], [10.259, 1.049, 12.065], [9.496, 8.738, 6.736], [3.752, 9.564, 6.081], [1.523, 3.654, 7.037], [4.018, 2.428, 14.584], [0.617, 2.09, 9.727], [4.331, 3.938, 10.543], [0.493, 5.216, 5.341], [9.57, 6.19, 15.902], [6.892, 3.44, 7.201], [0.22, 2.436, 12.874], [9.544, 8.254, 8.297], [1.056, 6.641, 5.966], [9.455, 6.671, 10.592], [9.436, 9.219, 10.66], [0.749, 0.9, 10.81], [3.296, 7.754, 7.945], [2.926, 1.389, 6.82], [8.011, 1.134, 7.081], [9.856, 9.006, 18.488], [3.95, 4.047, 12.119], [10.473, 7.84, 5.784], [5.292, 7.533, 6.048], [9.605, 1.288, 7.053], [10.063, 10.273, 6.671], [5.521, 0.254, 9.683], [0.107, 3.94, 6.333], [7.954, 8.522, 6.194], [10.096, 2.412, 5.944], [6.159, 6.286, 12.305], [2.244, 5.157, 17.116], [8.348, 9.378, 20.849], [1.8, 4.161, 22.615], [8.52, 0.66, 23.997], [3.825, 0.719, 16.83], [4.518, 7.666, 22.422], [3.273, 0.662, 24.007], [5.934, 2.412, 22.896], [5.175, 1.782, 15.543], [1.403, 9.409, 18.528], [1.628, 2.265, 19.18], [9.771, 4.164, 22.411], [2.914, 0.334, 18.984], [9.77, 0.663, 22.415], [4.569, 2.415, 24.373], [5.111, 9.397, 20.606], [4.519, 0.666, 22.419], [0.687, 5.912, 22.897], [8.273, 4.336, 18.722], [5.251, 7.272, 18.532], [8.486, 2.454, 20.327], [9.768, 7.663, 22.412], [1.799, 7.664, 22.617], [5.623, 5.95, 20.777], [9.817, 2.415, 24.371], [7.377, 9.413, 24.421], [7.377, 5.908, 24.426], [5.678, 7.72, 16.593], [5.934, 9.412, 22.899], [0.339, 0.829, 18.623], [1.252, 7.626, 17.355], [2.126, 2.412, 24.432], [9.432, 7.623, 20.329], [7.054, 2.585, 18.768], [3.364, 3.799, 15.182], [2.128, 9.413, 24.431], [0.441, 9.405, 20.676], [3.272, 7.662, 24.008], [7.049, 0.662, 22.605], [4.519, 4.17, 22.421], [1.799, 0.662, 22.618], [8.328, 5.922, 20.671], [0.686, 2.412, 22.9], [5.778, 2.372, 20.756], [6.93, 5.896, 19.062], [0.659, 4.034, 18.868], [9.818, 9.408, 24.371], [8.523, 7.659, 23.998], [9.649, 4.309, 20.278], [7.376, 2.41, 24.42], [4.54, 0.796, 20.167], [4.287, 7.555, 20.251], [0.685, 9.411, 22.9], [1.578, 6.032, 18.747], [7.049, 4.162, 22.606], [0.442, 2.387, 20.819], [7.163, 6.27, 17.004], [5.307, 1.307, 18.356], [7.046, 7.66, 22.613], [3.272, 4.162, 24.008], [9.818, 5.91, 24.368], [8.522, 4.16, 23.996], [3.182, 5.571, 19.933], [4.05, 7.155, 15.797], [4.569, 5.913, 24.383], [10.234, 8.836, 15.432], [2.126, 5.913, 24.428], [4.468, 4.132, 20.352], [10.0, 6.342, 18.619], [7.884, 7.719, 18.894], [4.571, 9.415, 24.377], [5.932, 5.91, 22.904], [8.51, 0.401, 14.752], [7.657, 5.568, 12.354], [8.796, 9.173, 14.004], [1.556, 6.508, 14.429], [7.85, 0.534, 18.829], [2.729, 2.553, 17.415], [2.142, 9.948, 16.646], [5.687, 4.195, 18.785], [0.481, 5.983, 20.774], [2.133, 7.973, 15.322], [10.473, 10.374, 13.144], [9.275, 0.468, 20.187], [0.755, 3.221, 15.878], [2.953, 9.008, 13.944], [9.119, 7.54, 17.089], [8.753, 1.068, 11.408], [9.263, 4.023, 16.61], [2.484, 7.982, 19.507], [3.242, 2.516, 20.344], [4.891, 9.372, 12.72], [6.979, 0.503, 16.429], [9.329, 7.44, 13.113], [0.708, 1.08, 15.048], [5.072, 9.652, 16.649]]}, "run_times": ["melt and quench of 2 cells with the learned potential PET-MAD, 64 runs (168 atoms): 3,967 to 7,503 s each on 4 vCPUs (AMD EPYC).", "r²SCAN relaxation, 128 runs (168 atoms): 435 to 2,648 s each on 16 vCPUs (AMD EPYC, Intel Xeon).", "HSE06 single point, 4 runs (168 atoms): 721 to 2,052 s each on 16 vCPUs (AMD EPYC, Intel Xeon)."]}